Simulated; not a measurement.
{"formula": "Sr3Cu6Ga5", "space_group": "Immm", "property": "electric field gradients and quadrupole couplings", "method": {"name": "r²SCAN", "program": "dft", "known_error": "In our tests on 74 crystals, 83 quadrupole couplings of various elements lay typically 10% from the measured ones, and within 25% four times in five, though small ones can be far off."}, "notes": ["The gradients are for atoms at rest. Vzz is the tensor's principal value of largest size. A coupling is the size of eQVzz/h, for the isotope's tabulated quadrupole moment Q (Stone, IAEA, INDC(NDS)-0833, 2021). A site's number counts its element's sites in the structure's order."], "caution": "Some of these results are doubtful; see the notes after them.", "values": {"sites": {"Sr1": {"Vzz_1e21_V_per_m2": -6.5, "asymmetry": 0.09, "isotope": "87Sr", "quadrupole_coupling_size_MHz": 47.9, "highest_NQR_line_MHz": 7.98}, "Sr2": {"Vzz_1e21_V_per_m2": 4.94, "asymmetry": 0.04, "isotope": "87Sr", "quadrupole_coupling_size_MHz": 36.4, "highest_NQR_line_MHz": 6.07}, "Cu1": {"Vzz_1e21_V_per_m2": 5.19, "asymmetry": 0.25, "Vzz_axis": "along b", "isotope": "63Cu", "quadrupole_coupling_size_MHz": 27.6, "highest_NQR_line_MHz": 13.9}, "Cu2": {"Vzz_1e21_V_per_m2": 3.14, "asymmetry": 1.0, "isotope": "63Cu", "quadrupole_coupling_size_MHz": 16.7, "highest_NQR_line_MHz": 9.63}, "Ga1": {"Vzz_1e21_V_per_m2": 7.73, "asymmetry": 0.06, "isotope": "69Ga", "quadrupole_coupling_size_MHz": 32.0, "highest_NQR_line_MHz": 16.0}, "Ga2": {"Vzz_1e21_V_per_m2": 6.61, "asymmetry": 0.49, "isotope": "69Ga", "quadrupole_coupling_size_MHz": 27.3, "highest_NQR_line_MHz": 14.2}}}, "structure": {"cell": {"a": 4.216, "b": 10.261, "c": 12.319}, "sites": [["Sr", "2a", 0, 0, 0], ["Sr", "4i", 0, 0, 0.2964], ["Cu", "4h", 0, 0.195, 0.5], ["Cu", "8l", 0, 0.2918, 0.1104], ["Ga", "2d", 0.5, 0, 0.5], ["Ga", "8l", 0, 0.3106, 0.3228]], "relaxed_in": "r²SCAN", "starting_structure": "a calculated one from the Alexandria database"}, "ground_state": {"method": "r²SCAN", "program": "dft", "energy_above_hull_meV_per_atom": 70, "magnetic_order": "none"}, "notes_on_the_results": {"notes": ["By Löwdin's projections, Cu1's d orbitals hold 9.73 electrons, and dxy + dx²−y² − (dxz + dyz)/2 − dz² is −0.02, with z along the axis of Vzz; Cu2's d orbitals hold 9.71 electrons, and dxy + dx²−y² − (dxz + dyz)/2 − dz² is −0.02, with z along the axis of Vzz. These counts move charge from anions to cations, so they compare only between sites with like neighbours, and to about 0.03 electron. A positive imbalance makes Vzz more positive, but uneven p orbitals, which aren't counted, often outweigh it.", "At Sr1, Sr2, Ga1 and Ga2, a coarser mesh of k-points may change the gradient by up to a quarter, or by 0.04 × 10²¹ V/m² where it is small.", "Where the asymmetry is near 1, Vzz's sign and axis say little."]}, "run_times": {"this_property": ["r²SCAN single point with electric field gradients, 2 runs (14 atoms): 14 s (324 k-points) and 22 s (768 k-points) on 16 vCPUs (AMD EPYC).", "r²SCAN single point (14 atoms, 324 k-points): 21 s on 16 vCPUs (AMD EPYC).", "Together these used 15 vCPU-minutes."]}}